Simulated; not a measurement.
{"formula": "Sm2MoO6", "space_group": "C2/c", "property": "orbital make-up of the electronic states", "method": {"name": "r²SCAN, with Löwdin's projections of the states", "program": "our DFT code", "known_error": "In our tests on 61 crystals, our DFT code and VASP agreed within 0.05 eV on a centre and 1 point on a share nine times in ten, but another choice of orbitals often changes a share by 10 to 60% of itself, and typically moves a centre by 0.1 eV, or by 0.3 for an early metal's d and 0.7 for a metal's p."}, "notes": ["Our DFT code projects the states on free atoms' orbitals, made orthogonal by Löwdin's method, and our own script averages over energy, so counts and shares are approximate.", "A shell's centre is the mean energy of the middle 80% of its filled states, over all its element's atoms, and its marks are the means around their 10% and 90% points. Its count includes its share of the bonds, so a formally empty shell has one too.", "What a shell has below the lowest energy that is counted, as in the 2s bands of N, O and F, is left out, so its count can be short.", "Energies are from the valence-band top, and states are counted down to −12 eV. A shell may have gaps between its marks, so its centre is a mean and needn't be a level. Weight in a distant band can pull a mark far out, and the centre too.", "The shares of the highest filled and the lowest empty state are means over any states that are degenerate with them. Those within 0.3 eV can differ, since a flatter band nearby can outweigh that state.", "The rest of the states lies in shells that aren't named, such as most elements' outer s, or in no orbital, as between the atoms. Most metals' empty p shells aren't projected on, so their neighbours' counts and shares take in part of that weight.", "The d shell of Sm is wide enough to take in part of the neighbours' states, so its weight in the filled states can be too high.", "The remaining notes are on the crystal's structure and ground state.", "Sm is calculated as trivalent, with its 4f electrons held in the core, so their moment and levels are left out. Its PAW file is pslibrary's, regenerated with an added f projector that was set by agreement with VASP.", "Sm's empty 4f level may really lie below the conduction band, and narrow the gap.", "The gap in r²SCAN is usually too narrow, unless a real 4f level lies inside it."], "values": {"filled_shells": {"Sm 5d": {"electrons_per_atom": 1.2, "centre_eV": -2.8, "lower_mark_eV": -5.1, "upper_mark_eV": -1.1}, "Mo 4d": {"electrons_per_atom": 3.3, "centre_eV": -4.97, "lower_mark_eV": -5.6, "upper_mark_eV": -3.7}, "O 2p": {"electrons_per_atom": 4.8, "centre_eV": -2.62, "lower_mark_eV": -5.1, "upper_mark_eV": -0.9}}, "shares_within_0.3_eV_of_the_valence_band_top_percent": {"O 2p": 93, "Sm 5d": 4, "the rest": 3}, "shares_within_0.3_eV_of_the_conduction_band_bottom_percent": {"Mo 4d": 59, "O 2p": 30, "Sm 5d": 7, "the rest": 5}, "shares_of_the_highest_filled_state_percent": {"O 2p": 94, "Sm 5d": 4, "the rest": 2}, "shares_of_the_lowest_empty_state_percent": {"Mo 4d": 59, "O 2p": 28, "Sm 5d": 10, "the rest": 3}}, "structure": {"cell": {"a": 16.617, "b": 11.277, "c": 5.465, "beta": 108.17}, "sites": [["Sm", "4e", 0, 0.1098, 0.25], ["Sm", "4e", 0, 0.6336, 0.25], ["Sm", "8f", 0.1703, 0.1167, 0.8813], ["Mo", "8f", 0.1537, 0.3577, 0.4392], ["O", "8f", 0.0742, 0.2379, 0.5849], ["O", "8f", 0.0808, 0.4659, 0.4824], ["O", "8f", 0.0923, 0.017, 0.0795], ["O", "8f", 0.1063, 0.2796, 0.1388], ["O", "8f", 0.2276, 0.2981, 0.7337], ["O", "8f", 0.2325, 0.4457, 0.3618]], "relaxed_in": "r²SCAN", "starting_structure": "a calculated one from the Materials Project"}, "ground_state": {"method": "r²SCAN", "program": "our DFT code", "energy_above_hull_meV_per_atom": 0, "magnetic_order_without_4f_moments": "none"}, "run_times": {"this_property": ["Our DFT code, r²SCAN single point with density of states (36 atoms, 45 k-points, 396-point k-mesh for the density of states): 1.7 min on 16 vCPUs (AMD EPYC)."]}}